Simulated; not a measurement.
{"formula": "SrFeCr2O8", "space_group": "C2/m", "property": "phonon spectrum", "method": {"name": "harmonic phonons by finite displacements in r²SCAN+U", "program": "Our DFT code for the forces and phonopy 4.13 for the dynamical matrices, with our own scripts for the force constants, their interpolation and the sums", "known_error": "In our tests of r²SCAN, 11 of 136 crystals with a measured structure had an imaginary mode, and in 7 crystals whose lowest mode was at 20i to 73i cm⁻¹, VASP's lay within 9 cm⁻¹ of it. Those tests had phonopy's usual interpolation, and not this one, which hasn't been tested against measurement. It's least sure for the softest sound waves, which it can make too stiff or too soft, above all in layers, chains or molecules."}, "notes": ["The force constants are from frozen waves at 8 distinct wavevectors, on a superlattice that is at least 10 Å across.", "Its magnetic state has less symmetry than its space group, as has any distortion that comes with it, which can split modes, and where it makes two kinds of one named point, the softer is listed.", "The LO–TO splitting is from Born charges and ε∞ found by perturbation theory in our DFT code with PBEsol+U, on the crystal as relaxed in PBEsol+U, with a U of 2.8 eV on Cr and 3.5 eV on Fe, so the longitudinal modes and the highest frequency are less sure than the rest.", "The optical frequencies at Γ are without the shift of the longitudinal modes.", "The zone's boundary is listed only where a wave doubles the cell.", "A negative frequency is an imaginary one.", "Wavevectors q are in the reciprocal axes of the conventional cell.", "The remaining notes are on the crystal's structure and ground state.", "In our tests on oxides, the gap in r²SCAN with a U missed measured ones by 0.5 eV on average, and was about as often too wide as too narrow.", "r²SCAN+U can choose the wrong magnetic order, or give one to a crystal that really has none.", "With a U, an order of the d orbitals can distort a crystal far more than it really does."], "caution": "Some of these results are doubtful; see the notes after them.", "values": {"has_imaginary_modes": true, "most_imaginary_frequency_cm-1": -69, "most_imaginary_at": "q = (0, 0, 1/2)", "highest_frequency_cm-1": 998, "optical_frequencies_at_gamma_cm-1": [-48, -37, 45, 101, 102, 115, 128, 145, 150, 157, 175, 184, 201, 208, 273, 352, 360, 363, 371, 408, 415, 418, 418, 427, 428, 855, 881, 900, 909, 912, 917, 954, 965], "highest_longitudinal_frequency_at_gamma_cm-1": 998, "frequencies_at_zone_boundary_cm-1": {"q = (0, 0, 1/2)": [-69, -59, 49, 68, 74, 82, 96, 99, 105, 123, 126, 138, 146, 162, 202, 208, 222, 286, 349, 363, 363, 371, 403, 410, 417, 418, 429, 442, 852, 886, 897, 907, 916, 919, 980, 994], "q = (1, 0, 1/2)": [-66, 43, 69, 92, 99, 104, 122, 126, 130, 138, 156, 181, 194, 199, 200, 208, 233, 258, 317, 333, 349, 371, 392, 404, 407, 417, 437, 440, 882, 893, 897, 914, 938, 938, 963, 984], "q = (1/2, 1/2, 1/2)": [-60, 49, 53, 77, 100, 113, 117, 132, 132, 142, 171, 182, 191, 196, 205, 206, 222, 260, 326, 343, 343, 366, 387, 402, 417, 418, 428, 435, 866, 879, 887, 901, 945, 947, 967, 983], "q = (1, 0, 0)": [-41, 8, 60, 64, 73, 90, 132, 134, 150, 154, 168, 181, 194, 196, 199, 208, 236, 252, 320, 331, 351, 364, 397, 400, 405, 425, 434, 443, 880, 887, 899, 913, 926, 950, 966, 991], "q = (1/2, 1/2, 0)": [-37, 12, 59, 75, 90, 98, 121, 131, 146, 156, 161, 179, 195, 196, 202, 207, 225, 272, 328, 340, 346, 360, 397, 397, 401, 420, 436, 437, 866, 881, 887, 900, 941, 949, 967, 986]}, "dispersion_cm-1": {"(ζ, 0, 0)": {"ζ = 0": [-48, -25, 0, 0, 0, 45, 101, 102, 115, 128, 145, 150, 165, 177, 184, 201, 249, 284, 352, 360, 363, 371, 408, 415, 418, 418, 427, 429, 855, 900, 909, 912, 916, 953, 965, 977], "ζ = 1/2*": [-44, 37, 39, 46, 81, 98, 100, 132, 135, 143, 143, 162, 163, 172, 192, 204, 247, 274, 339, 349, 358, 368, 401, 403, 411, 424, 425, 441, 867, 898, 899, 913, 921, 953, 965, 984], "ζ = 1": [-41, 8, 60, 64, 73, 90, 132, 134, 150, 154, 168, 181, 194, 196, 199, 208, 236, 252, 320, 331, 351, 364, 397, 400, 405, 425, 434, 443, 880, 887, 899, 913, 926, 950, 966, 991]}, "(0, ζ, 0)": {"ζ = 0": [-37, -36, 0, 0, 0, 45, 101, 102, 115, 128, 150, 155, 157, 175, 184, 208, 239, 273, 352, 360, 363, 371, 408, 417, 418, 418, 427, 428, 855, 881, 900, 909, 917, 954, 965, 982], "ζ = 1/2*": [-30, 16, 35, 99, 108, 111, 120, 125, 153, 154, 161, 180, 181, 194, 198, 211, 221, 262, 337, 344, 344, 354, 394, 399, 413, 413, 429, 441, 876, 880, 884, 898, 940, 955, 959, 985], "ζ = 1": [-41, 8, 60, 64, 73, 90, 132, 134, 150, 154, 168, 181, 194, 196, 199, 208, 236, 252, 320, 331, 351, 364, 397, 400, 405, 425, 434, 443, 880, 887, 899, 913, 926, 950, 966, 991]}, "(0, 0, ζ)": {"ζ = 0": [-48, -37, 0, 0, 0, 45, 101, 102, 115, 128, 145, 150, 159, 184, 191, 201, 208, 287, 352, 360, 364, 371, 415, 417, 418, 418, 427, 429, 855, 882, 900, 909, 912, 917, 965, 998], "ζ = 1/4*": [-60, -49, 35, 41, 47, 59, 99, 109, 116, 119, 135, 148, 154, 168, 199, 205, 216, 287, 350, 362, 364, 371, 407, 415, 417, 419, 426, 439, 853, 884, 898, 908, 914, 918, 972, 997], "ζ = 1/2": [-69, -59, 49, 68, 74, 82, 96, 99, 105, 123, 126, 138, 146, 162, 202, 208, 222, 286, 349, 363, 363, 371, 403, 410, 417, 418, 429, 442, 852, 886, 897, 907, 916, 919, 980, 994]}}, "density_of_states": {"bin_width_cm-1": 50, "percent_of_modes": [4, 7, 14, 13, 6, 3, 6, 8, 14, 0, 0, 0, 0, 0, 0, 0, 0, 9, 6, 7], "percent_imaginary": 3.2}, "mean_frequency_cm-1": null, "zero_point_energy_meV_per_atom": null, "vibrational_entropy_J_per_K_mol_atoms": null, "isochoric_heat_capacity_J_per_K_mol_atoms": null}, "structure": {"cell": {"a": 9.466, "b": 5.416, "c": 6.837, "beta": 91.35}, "sites": [["Sr", "2a", 0, 0, 0], ["Fe", "2c", 0, 0, 0.5], ["Cr", "4i", 0.3305, 0, 0.7696], ["O", "4i", 0.1614, 0, 0.699], ["O", "4i", 0.3387, 0, 0.0063], ["O", "8j", 0.0891, 0.2508, 0.3081]], "relaxed_in": "r²SCAN+U (U = 2.5 eV on Fe and 1 eV on Cr)", "starting_structure": "a calculated one from the Alexandria database"}, "ground_state": {"method": "r²SCAN+U", "program": "our DFT code", "energy_above_hull_meV_per_atom": 74, "magnetic_order": "ferromagnetic", "kind_of_order_is_decided_in_this_method": false}, "notes_on_the_results": {"notes": ["For the interpolation, each force constant, apart from the dipoles' part, which is summed by Ewald's method, is shared among its pair's periodic images, with weights that fall as the seventh power of their distance, and the shares are then adjusted to meet Born and Huang's conditions of rotational invariance and zero stress. That leaves the modes at the superlattice's own wavevectors as they were calculated.", "There are imaginary modes at 8 of the 8 wavevectors that were calculated. The lowest calculated mode is 69i cm⁻¹ at q = (0, 0, 1/2). It has 51% of its kinetic energy on Sr and 49% on O, and moves the atoms mostly along b. So the crystal would distort at 0 K, unless zero-point motion prevents it. Heat can make such a structure stable, which harmonic phonons can't show.", "The sums over the modes don't count as values, since they need every mode to be real. With every imaginary mode, which is 3.2% of all, taken as a real one of the same size, the sums over the zone give a mean frequency of 383 cm⁻¹, a zero-point energy of 71.1 meV per atom, and at 298 K an entropy of 23.6 and a heat capacity of 18.4 J/(K·mol of atoms). The lowest gap in the spectrum runs from 295 to 317 cm⁻¹.", "The forces are those of its calculated ferromagnetic order at 0 K.", "Its d or f orbitals are ordered, and how its modes split depends on which of their states the search found.", "The dispersion's lines are in the reciprocal axes of the conventional cell, and run from Γ up to the wave that doubles the primitive cell. A point with * is interpolated, which is least sure for the lowest branches, and can make a real mode imaginary, or an imaginary one real. At ζ = 0 the longitudinal modes have their shift for that direction. The moments make some equivalent directions unlike. Each line is only one of those, and its indices don't say which.", "The remaining notes are on the crystal's structure and ground state.", "The crystal's relaxation began in space group P-3m1 with 12 atoms in the primitive cell, and didn't keep that symmetry.", "The magnetic order is undecided, since an order that lay near or below parallel spins in rougher runs has no final run on this structure."]}, "run_times": {"this_property": ["Our DFT code, r²SCAN+U single point, 178 runs (spin-polarised): from 70 s (24 atoms, 192 k-points) to 11 min (48 atoms, 96 k-points) on 16 vCPUs (AMD EPYC), summing to 16 h.", "Our DFT code, PBEsol+U single point, 3 runs (spin-polarised): from 11 s (24 atoms, 32 k-points) to 14 s (12 atoms, 252 k-points) on 16 vCPUs (AMD EPYC), summing to 37 s.", "Our DFT code, PBEsol+U single point, 2 runs (24 atoms, 18 k-points, spin-polarised, light settings): 17 to 21 s each on 4 vCPUs (AMD EPYC).", "Our DFT code, PBEsol+U search for the lowest filling of the orbitals, 2 runs (24 atoms, 8 k-points, spin-polarised, light settings): 22 s to 6.4 min each on 4 vCPUs (AMD EPYC).", "Our DFT code, PBEsol+U relaxation, 2 runs (24 atoms, spin-polarised): 33 s (112 k-points, 2 steps) and 50 s (32 k-points, 9 steps) on 16 vCPUs (AMD EPYC).", "Our DFT code, PBEsol+U single point with band energies, 3 runs (12 atoms, 252 k-points, spin-polarised): from 16 s (bands at 15 k-points) to 25 s (bands at 197 k-points) on 16 vCPUs (AMD EPYC), summing to 61 s.", "Our DFT code, PBEsol+U DFPT permittivity and Born charges with their ground state (12 atoms, 144 k-points, further k-points of its own for the field's response, spin-polarised): 3.2 min on 16 vCPUs (AMD EPYC).", "phonopy, phonon spectrum and thermal properties from given force constants (12 atoms): 5 s on 4 vCPUs (AMD EPYC).", "phonopy, phonon spectrum and thermal properties from given force constants (12 atoms): 57 s on 1 vCPU (Intel Xeon).", "phonopy, phonon density of states from given force constants (12 atoms): 21 s on 1 vCPU (Intel Xeon).", "phonopy, phonon dispersion from given force constants (12 atoms): 1 s on 1 vCPU (Intel Xeon).", "Together these used 254 vCPU-hours."]}}